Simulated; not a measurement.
{"formula": "TbCd3", "space_group": "P6_3/mmc", "property": "plasma frequency and Fermi velocity", "method": {"name": "r²SCAN", "program": "Our DFT code and BoltzTraP2 26.3.1", "known_error": "In our tests on 28 metals, its plasma frequencies missed the measured ones by 13% in the median and were mostly too high, most of all in the magnets Fe and FeSn, at 1.7 and 2.6 times the measured."}, "notes": ["BoltzTraP2 interpolated the bands from 240 irreducible k-points. The sums over the Fermi surface are at 300 K, without spin–orbit coupling. The plasma frequency is Drude's, unscreened. All electrons are taken to have one mean free path λ, which isn't calculated. Correlations that make electrons heavier are left out.", "The remaining notes are on the crystal's structure and ground state.", "Tb is calculated as trivalent, with its 4f electrons held in the core, so their moment and levels are left out. Its PAW file is pslibrary's, regenerated with an added f projector that was set by agreement with VASP."], "values": {"plasma_frequency_eV": 4.3, "rms_fermi_velocity_1e5_m_per_s": 5.88, "resistivity_times_mean_free_path_1e-16_ohm_m2": 16.7, "lowest_plasma_frequency_eV": 4.19, "highest_plasma_frequency_eV": 4.52, "resistivity_times_mean_free_path_along_best_axis_1e-16_ohm_m2": 14.8, "resistivity_times_mean_free_path_along_worst_axis_1e-16_ohm_m2": 17.8}, "structure": {"cell": {"a": 6.595, "c": 4.922}, "sites": [["Tb", "2c", "1/3", "2/3", 0.25], ["Cd", "6h", 0.8388, 0.6776, 0.25]], "relaxed_in": "r²SCAN", "starting_structure": "a measured one from the Crystallography Open Database"}, "ground_state": {"method": "r²SCAN", "program": "our DFT code", "energy_above_hull_meV_per_atom": 0, "magnetic_order_without_4f_moments": "none"}, "notes_on_the_results": {"notes": ["The plasma frequency is 4.19 eV in the ab plane and 4.52 along c, with a root mean square of 4.30. On their own k-mesh, these sums have 0.47 states per eV and atom at the Fermi level.", "The resistivity times λ is 17.8 × 10⁻¹⁶ Ω m² in the ab plane and 14.8 along c, with a harmonic mean of 16.7."]}, "run_times": {"this_property": ["Our DFT code, r²SCAN single point with band energies, 2 runs (8 atoms, 288 k-points): 17 s (bands at 48 k-points) and 24 s (bands at 112 k-points) on 4 vCPUs (AMD EPYC).", "Our DFT code, r²SCAN single point with band energies, 3 runs (8 atoms, 288 k-points): from 15 s (bands at 240 k-points) to 25 s (bands at 320 k-points) on 16 vCPUs (AMD EPYC), summing to 59 s.", "BoltzTraP2, band interpolation and Boltzmann transport, 3 runs (8 atoms, 6 bands): from 6 s (112 irreducible k-points) to 7 s (240 irreducible k-points) on 4 vCPUs (AMD EPYC), summing to 20 s.", "Together these used 20 vCPU-minutes."]}}